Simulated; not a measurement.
{"material": "I4/mmm TaNi₂(001) on C2/m Nb₆C₅(021)", "family": "joints between two conductors", "design": {"substrate": "Nb6C5", "film": "TaNi2", "fit": 1}, "method": "One abrupt interface between two stoichiometric slabs in vacuum, at 0 K, with the film strained to the substrate. Indices are on the axes of each space group's standard setting. Each crystal was relaxed beforehand in r²SCAN+rVV10 in VASP. The learned potential PET-MAD ranked its faces and endings, and with D3 chose the arrangement, and but for magnetic metals and some other magnets set the film's thinning and inner displacements and each slab's far face, which DFT holds as they are. r²SCAN+rVV10 in our DFT code (PAW, 480 eV, dipole correction) relaxed up to 6 Å on each side of the interface, and the same atoms of each slab alone, for up to three pairs of endings. The values are those of the pair with the highest work of separation less the cost of its two cuts, which is the potential's less what the bare slabs gain in DFT.", "check_against_measurements": {"summary": "The works were compared with published values for 30 pairs. The 6 pairs of solid elements, whose values rest on estimated surface energies, were 0.27 J/m² off (root mean square), but the 24 of a metal on a carbide, nitride or boride, mostly measured as liquid drops and then raised by 28% (the median by which the solid metals' calculated surface energies exceed their liquids' measured surface tensions), were 1.3 J/m² too high on average, and their differences hardly beat predicting none (1.15 against 1.26 J/m²). The work functions of 41 faces, nearly all of elements, were 0.31 eV off, and 0.11 eV too low on average. Works between other compounds, and the distance, are unchecked. About a fifth of the library was added after this comparison: most of its magnets, ordered alloys and semimetals, every crystal of over 24 atoms, and those with Pr, Nd or a noble gas.", "properties": {"work of separation": {"bar": "missed, with an error in a change of 1.18 J/m², against a bar of 0.45 and 1.44 for predicting no change", "least_change_taken_as_resolved": "1.45 J/m²"}, "contact potential": {"bar": "missed, with an error in a change of 0.41 eV, against a bar of 0.30 and 0.82 for predicting no change", "least_change_taken_as_resolved": "0.45 eV"}}}, "warnings": ["Nothing tests how far the two crystals would react in time, or whether this interface could be grown. Other faces, endings or oxygen contents can give very different values."], "caution": "Some of these results are doubtful; see the notes after them.", "substrate": {"formula": "Nb6C5", "space_group": "C2/m", "lattice_lengths_A": [5.478, 9.474, 5.469], "face": "(021)", "cells_in_the_ending": 1, "outer_planes_before_relaxing": "NbC, NbC at 0.7 Å, Nb at 1.0 Å, C at 1.4 Å", "on_the_relaxed_bare_face": "each element's outermost atom lies at a depth of 0.0 Å for Nb and 0.1 Å for C", "bare_work_function_eV": 3.43}, "film": {"formula": "TaNi2", "space_group": "I4/mmm", "lattice_lengths_A": [3.135, 3.135, 7.807], "face": "(001)", "cells_in_the_ending": 1, "outer_planes_before_relaxing": "Ni, Ta at 1.3 Å, Ni at 2.6 Å", "on_the_relaxed_bare_face": "each element's outermost atom lies at a depth of 0.0 Å for Ni and 1.3 Å for Ta", "note": "The lattice lengths are the unstrained crystal's, and the bare levels the strained film's.", "bare_work_function_eV": 5.22}, "fit": "8 cells of TaNi₂(001) on 2 of Nb₆C₅(021), with [210] along [1-12], in 76.7 Å² and 160 atoms; the film is strained by +0.6% and −3.1% in the plane and +1.1% along its normal", "values": {"work_of_separation_J_per_m2": 4.04, "shortest_distance_across_A": 1.89, "contact_potential_eV": 1.78}, "standard_errors": {}, "definitions": {"work_of_separation_J_per_m2": "The energy to part the interface into two relaxed slabs, with the film still strained.", "shortest_distance_across_A": "The shortest distance between an atom of the substrate and one of the film.", "contact_potential_eV": "The film's work function less the substrate's, on the bare faces that join."}, "search": ["the learned potential PET-MAD, with D3's dispersion, relaxed 30 placings of 3 pairs of endings, and has a work of separation of 4.22 J/m² for this one", "Nb₆C₅ ends, before relaxing and in one cell of its face, in NbC, NbC at 0.7 Å, Nb at 1.0 Å, C at 1.4 Å", "TaNi₂ ends, before relaxing and in one cell of its face, in Ni, Ta at 1.3 Å, Ni at 2.6 Å"], "other_endings": ["in the same DFT with Nb₆C₅ ending in NbC, Nb at 0.5 Å, C at 0.8 Å, NbC at 1.3 Å, which ranks 0.18 J/m² behind: contact potential +1.80 eV and work of separation 4.12 J/m², with a bare work function of 3.42 eV for Nb₆C₅ and Ni–C nearest across (its joined cell's furthest atom, of Ni, moved 1.61 Å; less sure, for a rearranged joined cell)", "in the same DFT with Nb₆C₅ ending in NbC, NbC at 1.0 Å, NbC at 1.6 Å, Nb at 2.0 Å, which ranks 0.61 J/m² behind: contact potential +1.27 eV and work of separation 3.70 J/m², with a bare work function of 3.94 eV for Nb₆C₅ and Ni–C nearest across (its joined cell's furthest atom, of Ni, moved 1.46 Å; less sure, for a rearranged joined cell)"], "bonding": "shortest distance across 1.89 Å (Ni–C, the film's atom first); contacts within 1.17 times their covalent radii and 0.7 Å of both atoms' shortest: Ni–C 9.1 per nm² at 1.89–2.04 Å, Ta–C 1.3 per nm² at 2.21 Å, Ni–Nb 10.4 per nm² at 2.38–3.10 Å, Ta–Nb 3.9 per nm² at 2.85–3.37 Å", "structure": {"cell_A": [[-0.897, 6.997, 0.0], [-10.956, 0.0, 0.0], [0.0, 0.0, 38.4]], "symbols": "Nb C Nb C Nb C Nb C Nb C Nb Nb C Nb C Nb C Nb C Nb C Nb Nb C Nb C Nb C Nb C Nb C Nb Nb C Nb C Nb C Nb C Nb C Nb Nb C Nb C Nb C Nb C Nb C Nb Nb C Nb C Nb C Nb C Nb C Nb Nb C Nb C Nb C Nb C Nb C Nb Nb C Nb C Nb C Nb C Nb C Nb Ni Ta Ni Ni Ta Ni Ni Ta Ni Ni Ta Ni Ni Ta Ni Ni Ta Ni Ni Ta Ni Ni Ta Ni Ni Ta Ni Ni Ta Ni Ni Ta Ni Ni Ta Ni Ni Ta Ni Ni Ta Ni Ni Ta Ni Ni Ta Ni Ni Ta Ni Ni Ta Ni Ni Ta Ni Ni Ta Ni Ni Ta Ni Ni Ta Ni Ni Ta Ni Ni Ta Ni", "substrate_atoms": 88, "positions_from_the_learned_potential_A": [[-5.28, 5.59, 6.76], [-4.44, 3.77, 6.94], [-3.62, 1.8, 7.34], [-3.65, 6.65, 7.36], [-2.72, 4.66, 7.87], [-1.85, 2.63, 7.98], [-1.06, 0.57, 8.39], [-0.88, 5.59, 8.57], [-5.62, 3.51, 8.85], [-4.59, 1.56, 9.18], [-4.62, 6.59, 9.49], [-2.71, 2.46, 10.16], [-1.84, 0.49, 10.33], [-1.74, 5.5, 10.67], [-0.91, 3.46, 10.92], [-5.44, 1.48, 11.14], [-5.49, 6.41, 11.52], [-4.61, 4.35, 11.88], [-3.66, 2.37, 12.11], [-2.85, 0.31, 12.34], [-2.74, 5.34, 12.68], [-1.88, 3.4, 12.91], [-0.86, 6.22, 13.6], [-5.48, 4.28, 13.84], [-4.47, 2.31, 14.18], [-3.66, 0.26, 14.41], [-3.6, 5.27, 14.64], [-2.73, 3.2, 15.0], [-1.87, 1.15, 15.37], [-1.82, 6.16, 15.59], [-0.98, 4.09, 15.83], [-5.49, 2.12, 16.18], [-4.63, 0.18, 16.38], [-3.62, 3.02, 17.02], [-2.74, 1.06, 17.31], [-2.65, 6.08, 17.64], [-1.78, 4.04, 17.86], [-0.84, 2.05, 18.19], [-6.38, 6.97, 18.49], [-5.51, 4.96, 18.96], [-4.64, 2.94, 19.18], [-3.71, 0.92, 19.2], [-3.63, 5.89, 19.66], [-2.77, 3.82, 19.67], [-10.76, 5.59, 6.76], [-9.92, 3.77, 6.94], [-9.1, 1.8, 7.34], [-9.13, 6.65, 7.36], [-8.2, 4.66, 7.87], [-7.33, 2.63, 7.98], [-6.53, 0.57, 8.39], [-6.36, 5.59, 8.57], [-11.1, 3.51, 8.85], [-10.06, 1.56, 9.18], [-10.1, 6.59, 9.49], [-8.18, 2.46, 10.16], [-7.32, 0.49, 10.33], [-7.22, 5.5, 10.67], [-6.39, 3.46, 10.92], [-10.92, 1.48, 11.14], [-10.97, 6.41, 11.52], [-10.09, 4.35, 11.88], [-9.14, 2.37, 12.11], [-8.33, 0.31, 12.34], [-8.22, 5.34, 12.68], [-7.35, 3.4, 12.91], [-6.34, 6.22, 13.6], [-10.96, 4.28, 13.84], [-9.95, 2.31, 14.18], [-9.14, 0.26, 14.41], [-9.08, 5.27, 14.64], [-8.21, 3.21, 15.01], [-7.36, 1.15, 15.38], [-7.3, 6.16, 15.6], [-6.47, 4.1, 15.85], [-10.95, 2.12, 16.18], [-10.11, 0.17, 16.39], [-9.09, 3.04, 17.06], [-8.23, 1.07, 17.33], [-8.13, 6.07, 17.65], [-7.27, 4.05, 17.92], [-6.34, 2.06, 18.16], [-0.94, 6.96, 18.52], [-10.99, 4.97, 18.86], [-10.01, 2.99, 19.09], [-9.25, 0.85, 19.2], [-9.13, 5.93, 19.75], [-8.22, 3.99, 19.84], [-6.06, 2.88, 31.64], [-3.95, 2.45, 30.39], [-6.05, 2.89, 29.01], [-3.94, 2.45, 27.74], [-6.05, 2.89, 26.42], [-8.18, 3.29, 25.11], [-5.96, 2.94, 23.77], [-3.86, 2.55, 22.45], [-5.86, 2.7, 20.86], [-7.76, 5.51, 31.64], [-5.65, 5.07, 30.39], [-7.76, 5.51, 29.01], [-5.65, 5.07, 27.74], [-7.76, 5.51, 26.42], [-9.9, 5.85, 25.17], [-7.92, 5.64, 23.82], [-6.03, 5.03, 22.33], [-7.41, 6.79, 20.16], [-8.57, 1.13, 31.64], [-6.46, 0.7, 30.39], [-8.57, 1.14, 29.01], [-6.46, 0.7, 27.74], [-8.57, 1.14, 26.42], [-10.65, 1.58, 25.07], [-8.55, 0.89, 23.79], [-6.37, 0.74, 22.6], [-8.23, 1.46, 21.26], [-10.28, 3.76, 31.64], [-8.17, 3.32, 30.39], [-10.27, 3.76, 29.01], [-8.16, 3.33, 27.74], [-10.27, 3.76, 26.42], [-1.51, 4.29, 25.07], [-10.42, 3.77, 23.71], [-8.26, 3.36, 22.65], [-10.49, 3.28, 20.93], [-1.03, 6.38, 31.64], [-9.87, 5.94, 30.39], [-1.02, 6.39, 29.01], [-9.87, 5.95, 27.74], [-1.02, 6.39, 26.42], [-3.02, 6.87, 25.13], [-11.73, 6.31, 23.71], [-9.67, 5.87, 21.86], [-1.9, 6.54, 20.22], [-1.84, 2.01, 31.64], [-10.68, 1.57, 30.39], [-1.83, 2.01, 29.01], [-10.68, 1.58, 27.74], [-1.83, 2.01, 26.42], [-3.9, 2.42, 25.07], [-1.72, 2.21, 23.75], [-10.56, 1.4, 22.45], [-1.76, 1.92, 21.12], [-3.54, 4.63, 31.64], [-1.43, 4.2, 30.39], [-3.54, 4.64, 29.01], [-1.43, 4.2, 27.74], [-3.54, 4.64, 26.42], [-5.78, 5.06, 25.09], [-3.71, 4.7, 23.8], [-1.42, 4.34, 22.29], [-3.83, 5.14, 21.39], [-4.35, 0.26, 31.64], [-3.14, 6.82, 30.39], [-4.35, 0.26, 29.01], [-3.13, 6.82, 27.74], [-4.35, 0.26, 26.42], [-6.42, 0.78, 25.14], [-4.3, 0.14, 23.89], [-3.01, 6.95, 22.68], [-4.29, 0.22, 21.43]], "relaxed_positions_A": [[-5.28, 5.59, 6.76], [-4.44, 3.77, 6.94], [-3.62, 1.8, 7.34], [-3.65, 6.65, 7.36], [-2.72, 4.66, 7.87], [-1.85, 2.63, 7.98], [-1.06, 0.57, 8.39], [-0.88, 5.59, 8.57], [-5.62, 3.51, 8.85], [-4.59, 1.56, 9.18], [-4.62, 6.59, 9.49], [-2.71, 2.46, 10.16], [-1.84, 0.49, 10.33], [-1.74, 5.5, 10.67], [-0.91, 3.46, 10.92], [-5.44, 1.48, 11.14], [-5.49, 6.41, 11.52], [-4.61, 4.35, 11.88], [-3.66, 2.37, 12.11], [-2.85, 0.31, 12.34], [-2.74, 5.34, 12.68], [-1.88, 3.4, 12.91], [-0.86, 6.22, 13.6], [-5.48, 4.28, 13.84], [-4.47, 2.31, 14.18], [-3.66, 0.26, 14.41], [-3.6, 5.28, 14.63], [-2.73, 3.21, 15.0], [-1.86, 1.15, 15.38], [-1.82, 6.16, 15.59], [-0.99, 4.1, 15.83], [-5.49, 2.13, 16.17], [-4.62, 0.18, 16.37], [-3.62, 3.01, 17.02], [-2.74, 1.06, 17.31], [-2.62, 6.09, 17.66], [-1.78, 4.04, 17.87], [-0.85, 2.05, 18.19], [-6.38, 6.98, 18.5], [-5.53, 4.96, 18.96], [-4.62, 2.94, 19.09], [-3.71, 0.88, 19.22], [-3.63, 5.87, 19.62], [-2.82, 3.83, 19.69], [-10.76, 5.59, 6.76], [-9.92, 3.77, 6.94], [-9.1, 1.8, 7.34], [-9.13, 6.65, 7.36], [-8.2, 4.66, 7.87], [-7.33, 2.63, 7.98], [-6.53, 0.57, 8.39], [-6.36, 5.59, 8.57], [-11.1, 3.51, 8.85], [-10.06, 1.56, 9.18], [-10.1, 6.59, 9.49], [-8.18, 2.46, 10.16], [-7.32, 0.49, 10.33], [-7.22, 5.5, 10.67], [-6.39, 3.46, 10.92], [-10.92, 1.48, 11.14], [-10.97, 6.41, 11.52], [-10.09, 4.35, 11.88], [-9.14, 2.37, 12.11], [-8.33, 0.31, 12.34], [-8.22, 5.34, 12.68], [-7.35, 3.4, 12.91], [-6.34, 6.22, 13.6], [-10.96, 4.28, 13.84], [-9.95, 2.31, 14.18], [-9.14, 0.26, 14.41], [-9.08, 5.28, 14.62], [-8.22, 3.21, 15.02], [-7.36, 1.14, 15.38], [-7.3, 6.17, 15.6], [-6.49, 4.11, 15.83], [-10.96, 2.13, 16.17], [-10.1, 0.18, 16.37], [-9.09, 3.03, 17.07], [-8.24, 1.07, 17.33], [-8.11, 6.1, 17.67], [-7.29, 4.06, 17.92], [-6.35, 2.07, 18.14], [-0.92, 6.97, 18.54], [-10.99, 4.97, 18.9], [-10.01, 3.01, 19.09], [-9.24, 0.87, 19.23], [-9.14, 5.94, 19.75], [-8.24, 4.02, 19.87], [-6.1, 2.91, 31.66], [-3.98, 2.47, 30.4], [-6.09, 2.92, 29.03], [-3.98, 2.48, 27.75], [-6.09, 2.92, 26.44], [-8.22, 3.34, 25.13], [-6.02, 3.0, 23.79], [-3.87, 2.63, 22.5], [-5.73, 2.75, 20.79], [-7.8, 5.54, 31.66], [-5.69, 5.1, 30.4], [-7.8, 5.54, 29.03], [-5.69, 5.1, 27.75], [-7.8, 5.54, 26.44], [-9.93, 5.84, 25.1], [-7.87, 5.73, 23.84], [-6.08, 5.09, 22.28], [-7.41, 6.79, 20.19], [-8.61, 1.16, 31.66], [-6.5, 0.72, 30.4], [-8.61, 1.17, 29.03], [-6.5, 0.73, 27.75], [-8.6, 1.17, 26.44], [-10.71, 1.57, 25.08], [-8.6, 0.97, 23.82], [-6.43, 0.85, 22.63], [-8.3, 1.51, 21.31], [-10.32, 3.79, 31.66], [-8.21, 3.35, 30.4], [-10.31, 3.79, 29.03], [-8.2, 3.35, 27.75], [-10.31, 3.79, 26.44], [-1.52, 4.27, 25.1], [-10.48, 3.68, 23.69], [-8.32, 3.46, 22.67], [-10.5, 3.24, 20.95], [-1.07, 6.41, 31.66], [-9.91, 5.97, 30.4], [-1.06, 6.42, 29.03], [-9.91, 5.98, 27.75], [-1.06, 6.41, 26.44], [-3.08, 6.92, 25.13], [-11.87, 6.33, 23.76], [-9.72, 5.89, 21.88], [-1.86, 6.55, 20.29], [-1.87, 2.04, 31.66], [-10.72, 1.6, 30.4], [-1.87, 2.04, 29.03], [-10.72, 1.6, 27.75], [-1.87, 2.04, 26.44], [-3.93, 2.46, 25.07], [-1.75, 2.23, 23.74], [-10.6, 1.32, 22.42], [-1.8, 1.95, 21.15], [-3.58, 4.66, 31.66], [-1.47, 4.22, 30.4], [-3.58, 4.67, 29.03], [-1.47, 4.23, 27.75], [-3.58, 4.67, 26.44], [-5.77, 5.08, 25.1], [-3.67, 4.75, 23.8], [-1.41, 4.41, 22.26], [-3.88, 5.19, 21.37], [-4.39, 0.29, 31.66], [-3.18, 6.85, 30.4], [-4.39, 0.29, 29.03], [-3.17, 6.85, 27.75], [-4.38, 0.29, 26.44], [-6.47, 0.81, 25.16], [-4.37, 0.18, 23.91], [-3.11, 6.99, 22.67], [-4.36, 0.35, 21.45]], "largest_force_eV_per_A": 0.064}, "notes_on_the_results": {"warnings": ["The joined cell has rearranged, moving an atom of Ni in TaNi₂ by 1.6 Å, and another search could end elsewhere."]}, "run_times": ["structure search with the learned potential PET-MAD and D3 (160 atoms): 480 s on 16 vCPUs (AMD EPYC).", "r²SCAN+rVV10 relaxation of a slab in our DFT code, 7 runs (72 to 160 atoms): 33 to 374 s each on 16 vCPUs (AMD EPYC).", "r²SCAN+rVV10 single point of a slab in our DFT code, 3 runs (160 atoms): 243 to 288 s each on 60 vCPUs (AMD EPYC, Intel Xeon).", "r²SCAN+rVV10 single point of a slab in our DFT code, 4 runs (72 to 88 atoms): 60 to 64 s each on 16 vCPUs (AMD EPYC)."]}